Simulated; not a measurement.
{"reaction": "Ir(MeCp)(cod) → Ir(MeCp) + cod", "what": "Loss of cod from (1,5-cyclooctadiene)(methylcyclopentadienyl)iridium as a neutral molecule, in the gas", "ligands": {"MeCp": "methylcyclopentadienyl", "cod": "1,5-cyclooctadiene"}, "about": "Each species is calculated as one uncharged molecule in vacuum, in its lowest form found, whatever its form in a real solid, liquid or vapour. Molecules are chosen to fill series, and some have never been made.", "series": ["Loss of cod from M(MeCp)(cod) as a neutral molecule, in the gas", "Loss of L from Ir(MeCp)L as a neutral molecule, in the gas", "Loss of cod from Ir(cod)Z as a neutral molecule, in the gas"], "method": {"program": "The DFT code, in Gaussian basis sets, with all electrons and scalar relativity (X2C).", "structures": "Shapes, conformers and spins were searched with the learned potential OrbMol-v2. The lowest few of each spin were then relaxed in PBE0-D3(BJ), which also gave the harmonic vibrations. That used x2c-TZVPPall on C and H, and the energies' basis on other atoms.", "energies": "Single points on those structures, each with a search for lower electronic states, in x2c-TZVPPall (quadruple zeta from K on) with added diffuse functions, and with no counterpoise correction. Open shells are unrestricted, and so is a singlet where that lowers it. Each species has the spin that is lowest in ωB97M-V, which is the main method. ωB97M(2) is a double hybrid. Its second-order term can fail badly for a partly filled d shell, above all in the first row.", "CCSD(T)": "On restricted Hartree–Fock orbitals, in x2c-TZVPPall, plus MP2's change on going to x2c-QZVPPall with added diffuse functions. Hf to Hg instead have cc-pwCVTZ-PP and cc-pwCVQZ-PP, with core potentials. The valence is correlated, with any shells just under it, and the rest is frozen. It isn't extrapolated to a complete basis.", "thermal_terms": "An ideal gas at 1 bar, of rigid rotors with PBE0-D3(BJ)'s unscaled harmonic vibrations. The entropy of modes under about 100 cm⁻¹ is damped by Grimme's formula. Only one conformer counts, so entropies and free energies of floppy molecules are rough. All the methods share these terms, and the spin–orbit shift.", "charges_and_bond_orders": "Intrinsic charges and spin populations come from the DFT code's own form of intrinsic atomic orbitals, and bond orders are Wiberg–Mayer indices in similar orbitals.", "spin_orbit_coupling": "Its shift is that of self-consistent two-component PBE0, in a triple-zeta basis with spin–orbit core potentials on heavy atoms. A light degenerate radical has its first-order lowering instead, and a free F, Cl or Br atom has its hydride's shift plus that lowering (an atom's from the DFT code's built-in PBE atom)."}, "check_against_measurements": "This reaction counts as unchecked, as the check had too few cases like it. On 25 measured binding enthalpies of neutral ligands (mostly CO on transition metals, and amines and ethers on group 13), ωB97M-V is off by a mean of 13 kJ/mol (12%), and misses the marks that were set beforehand.", "check_of_the_search": "Of 139 random reactions that were searched again, with 2.5 times the effort and other random starts, 0 of 263 species and 2 of 32 saddles came out over 4 kJ/mol lower. The largest fall in a barrier was 41 kJ/mol (13%). The reaction enthalpies moved by a mean of 0.1 kJ/mol (0.04%). That leaves out 1 whose repeat hadn't ended.", "products_less_reactants": {"enthalpy_at_298_K_kJ_per_mol": {"ωB97M-V": 490.4, "PBE0-D3(BJ)": 502.6, "r²SCAN-D4": 493.4, "ωB97M(2)": 536.9, "CCSD(T)": 509.3}, "agreement": "The 5 values agree on its sign. They span 47 kJ/mol, or 9% of ωB97M-V's.", "its_parts_kJ_per_mol": {"ωB97M-V electronic energy": 511.1, "spin–orbit shift": -13.0, "PBE0-D3(BJ) zero-point energy": -11.9, "heating to 298 K": 4.2}, "PBE0-D3(BJ)_entropy_at_298_K_J_per_mol_K": 231, "ωB97M-V_Gibbs_energy_at_1_bar_kJ_per_mol": {"298 K": 422, "500 K": 374, "700 K": 328}, "D3(BJ)_dispersion's_part_of_PBE0's_value_kJ_per_mol": 32.8}, "the_broken_bond_in_PBE0-D3(BJ)": {"ligand": "cod", "binds": "by 4 of its 4 possible donor atoms", "distances_Å": {"Ir–C": [2.093, 2.097, 2.099, 2.107]}, "sum_of_those_bonds'_orders": 2.27, "ligand's_intrinsic_charge_e": -0.47, "ligand's_Bader_charge_e": -0.33, "electronic_energy_to_part_the_unrelaxed_fragments_kJ_per_mol": 714, "their_relaxation_afterwards_kJ_per_mol": {"the rest": -14, "the ligand": -175}}, "ceilings_on_the_rate": {"method": "A rough ceiling, as no path was searched: the equilibrium constant, times the rate at which the two products would rejoin if every collision of hard spheres 5 Å across did so, and at most kT/h. A barrier to rejoining, a change of spin or the need to line up makes the real rate lower, perhaps by powers of ten. It's the forward rate alone, in the high-pressure limit, so a small molecule at a reactor's pressure can be far slower, and a surface far faster. The rates aren't checked against measurements, and an error of 10 kJ/mol changes one 8-fold at 300 °C. The methods share their entropies, whose error can be tenfold too, and isn't in the spread.", "200 °C": {"log10_of_the_rate_per_s": {"ωB97M-V": -32.4, "PBE0-D3(BJ)": -33.7, "r²SCAN-D4": -32.7, "ωB97M(2)": -37.5, "CCSD(T)": -34.5}, "spread_across_methods_in_powers_of_ten": 5.1, "in_ωB97M-V": {"set_by": "the products' parting", "ΔH_kJ_per_mol": 490, "log10_of_the_prefactor_of_exp(−ΔH/RT)_per_s": 21.7}}, "300 °C": {"log10_of_the_rate_per_s": {"ωB97M-V": -23.0, "PBE0-D3(BJ)": -24.1, "r²SCAN-D4": -23.2, "ωB97M(2)": -27.2, "CCSD(T)": -24.7}, "spread_across_methods_in_powers_of_ten": 4.2, "in_ωB97M-V": {"set_by": "the products' parting", "ΔH_kJ_per_mol": 488, "log10_of_the_prefactor_of_exp(−ΔH/RT)_per_s": 21.6}}, "400 °C": {"log10_of_the_rate_per_s": {"ωB97M-V": -16.4, "PBE0-D3(BJ)": -17.3, "r²SCAN-D4": -16.6, "ωB97M(2)": -20.0, "CCSD(T)": -17.8}, "spread_across_methods_in_powers_of_ten": 3.6, "in_ωB97M-V": {"set_by": "the products' parting", "ΔH_kJ_per_mol": 487, "log10_of_the_prefactor_of_exp(−ΔH/RT)_per_s": 21.4}}}, "species": [{"species": "Ir(MeCp)(cod)", "name": "(1,5-cyclooctadiene)(methylcyclopentadienyl)iridium", "formula": "C14H19Ir", "spin": "singlet", "spins_tried": ["singlet", "triplet"], "starts_relaxed": {"by the learned potential": 54, "by DFT, until clearly higher": 5}, "in_PBE0-D3(BJ)": {"bonds_to_the_centre": [{"ligand": "MeCp", "count": 1, "binds": "by 5 of its 5 possible donor atoms", "distances_Å": {"Ir–C": [2.183, 2.233, 2.249, 2.25, 2.278]}, "sum_of_those_bonds'_orders": 1.24, "ligand's_intrinsic_charge_e": -0.36}, {"ligand": "cod", "count": 1, "binds": "by 4 of its 4 possible donor atoms", "distances_Å": {"Ir–C": [2.093, 2.097, 2.099, 2.107]}, "sum_of_those_bonds'_orders": 2.27, "ligand's_intrinsic_charge_e": -0.47}], "angles_degrees": {"MeCp–Ir–cod": [179]}, "centre's_charge_e": {"intrinsic": 0.82, "Bader": 0.56}, "dipole_moment_D": 1.29, "highest_filled_level_eV": -5.58, "orbital_gap_eV": 5.38, "zero_point_energy_kJ_per_mol": 775.9, "entropy_at_298_K_J_per_mol_K": 486, "strongest_harmonic_infrared_bands_[cm⁻¹,km/mol]": [[3008, 136], [3051, 51], [3061, 101], [3113, 65], [3135, 102]], "atoms_Å": "Ir 0.000 0.000 0.000; C -1.849 0.010 -1.281; C -1.508 -1.358 -1.034; C -1.210 -2.384 -2.071; C -1.573 -1.567 0.366; C -1.921 -0.324 0.984; C -2.137 0.645 -0.048; H -1.891 0.470 -2.257; H -0.723 -1.937 -2.939; H -2.131 -2.859 -2.418; H -0.556 -3.162 -1.679; H -1.385 -2.501 0.873; H -2.071 -0.167 2.041; H -2.453 1.666 0.088; C 1.756 2.347 0.798; C 2.321 1.951 -0.564; C 1.443 0.908 -1.237; C 1.700 -0.497 -1.123; C 2.825 -1.079 -0.300; C 2.819 -0.531 1.124; C 1.417 -0.116 1.544; C 0.942 1.230 1.407; H 2.550 2.672 1.483; H 1.090 3.205 0.672; H 2.396 2.831 -1.206; H 3.339 1.567 -0.468; H 1.000 1.235 -2.174; H 1.435 -1.103 -1.987; H 3.795 -0.916 -0.790; H 2.678 -2.161 -0.267; H 3.497 0.321 1.219; H 3.195 -1.287 1.816; H 1.020 -0.673 2.389; H 0.242 1.569 2.167"}}, {"species": "Ir(MeCp)", "name": "(methylcyclopentadienyl)iridium", "formula": "C6H7Ir", "spin": "triplet", "⟨S²⟩_in_ωB97M-V": 2.02, "spins_tried": ["singlet", "triplet", "quintet"], "electronic_energies_of_other_low_spins_over_this_one_kJ_per_mol": {"broken-symmetry singlet (a mixture of spins, with ⟨S²⟩ = 0.99 in ωB97M-V)": {"ωB97M-V": 25.9, "PBE0-D3(BJ)": 27.9, "r²SCAN-D4": 24.3, "ωB97M(2)": 25.3}}, "starts_relaxed": {"by the learned potential": 78, "by DFT, until clearly higher": 3}, "in_PBE0-D3(BJ)": {"bonds_to_the_centre": [{"ligand": "MeCp", "count": 1, "binds": "by 5 of its 5 possible donor atoms", "distances_Å": {"Ir–C": [2.084, 2.085, 2.266, 2.267, 2.343]}, "sum_of_those_bonds'_orders": 2.14, "ligand's_intrinsic_charge_e": -0.28}], "centre's_charge_e": {"intrinsic": 0.28, "Bader": 0.1}, "centre's_intrinsic_spin_population": 1.53, "dipole_moment_D": 1.73, "highest_filled_level_eV": -4.84, "orbital_gap_eV": 2.49, "zero_point_energy_kJ_per_mol": 289.3, "entropy_at_298_K_J_per_mol_K": 368, "strongest_harmonic_infrared_bands_[cm⁻¹,km/mol]": [[535, 37], [1030, 23], [1257, 27], [1370, 26], [3045, 29]], "atoms_Å": "Ir 0.000 0.000 0.000; C 0.116 1.688 1.509; C 0.202 0.498 2.280; C -0.719 0.109 3.382; C 1.317 -0.257 1.826; C 1.906 0.431 0.722; C 1.149 1.659 0.522; H -0.624 2.463 1.631; H -0.799 -0.975 3.466; H -1.718 0.516 3.224; H -0.354 0.490 4.340; H 1.639 -1.205 2.229; H 2.809 0.151 0.202; H 1.391 2.447 -0.174"}}, {"species": "cod", "name": "1,5-cyclooctadiene", "formula": "C8H12", "smiles": "C1=C\\CC/C=C\\CC/1", "spin": "singlet"}], "run_times": ["search over shapes, conformers and spins, with the learned potential OrbMol-v2, 3 runs (14 to 34 atoms): 30 to 262 s each on 4 vCPUs (AMD EPYC).", "PBE0-D3(BJ) relaxations and vibrations, in the DFT code (34 atoms): 863 s on 16 vCPUs (AMD EPYC).", "single points in four functionals, with PBE0's charges and bond orders, in the DFT code (34 atoms): 318 s on 16 vCPUs (AMD EPYC).", "PBE0-D3(BJ) relaxations and vibrations, in the DFT code, 2 runs (14 to 20 atoms): 44 to 720 s each on 8 vCPUs (AMD EPYC).", "single points in four functionals, with PBE0's charges and bond orders, in the DFT code, 3 runs (14 to 20 atoms): 51 to 418 s each on 8 vCPUs (AMD EPYC).", "PBE0 single points without and with spin–orbit coupling, in the DFT code (34 atoms): 23 s on 16 vCPUs (AMD EPYC).", "CCSD(T) in a triple-zeta basis, and MP2 in a quadruple-zeta one, in the DFT code (34 atoms): 161 s on one H200.", "PBE0 single points without and with spin–orbit coupling, in the DFT code (14 atoms): 84 s on 4 vCPUs (AMD EPYC).", "CCSD(T) in a triple-zeta basis, and MP2 in a quadruple-zeta one, in the DFT code, in which at least one calculation stopped for want of memory (14 atoms): 347 s on 16 vCPUs (AMD EPYC).", "CCSD(T) in a triple-zeta basis, and MP2 in a quadruple-zeta one, in the DFT code (14 atoms): 890 s on 32 vCPUs (AMD EPYC).", "PBE0 single points without and with spin–orbit coupling, in the DFT code (20 atoms): 7 s on 8 vCPUs (AMD EPYC).", "CCSD(T) in a triple-zeta basis, and MP2 in a quadruple-zeta one, in the DFT code (20 atoms): 336 s on 16 vCPUs (AMD EPYC).", "PBE0-D3(BJ) single points of the two unrelaxed fragments, in the DFT code (14 atoms): 15 s on 16 vCPUs (AMD EPYC)."]}